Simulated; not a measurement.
{"formula": "Tl2CaHfO6", "space_group": "R3", "property": "Bader charges", "method": {"name": "r²SCAN, with Bader's analysis of the density", "program": "our DFT code", "known_error": "In our tests on over 100 crystals, our DFT code's and VASP's mean charges of an element differed by 0.01 e in the median, and by about 0.3 e at most, in perchlorates, where our DFT code's match a calculation with all the electrons."}, "notes": ["A Bader charge is not an oxidation state: in a salt it's usually smaller, and in an alloy it also counts how the atoms share the space.", "Our own script averages the atoms' charges, and gives any maximum of the density on a bond between two like atoms of a non-metal or metalloid to those atoms.", "The values leave out spin–orbit coupling.", "The remaining notes are on the crystal's structure and ground state.", "The gap in r²SCAN is typically 20 to 30% too narrow, by our tests."], "structure": {"cell": {"a": 5.681, "c": 14.981}, "sites": [["Tl", "3a", 0, 0, 0], ["Tl", "3a", 0, 0, 0.4983], ["Ca", "3a", 0, 0, 0.7198], ["Hf", "3a", 0, 0, 0.2166], ["O", "9b", 0.0332, 0.3378, 0.2797], ["O", "9b", 0.0544, 0.6668, 0.7869]], "relaxed_in": "r²SCAN", "starting_structure": "a calculated one from the Alexandria database"}, "values": {"mean_charges_e": {"Tl": 1.57, "Ca": 1.61, "Hf": 2.71, "O": -1.24}, "mean_basin_volumes_Å3": {"Tl": 16.7, "Ca": 11.6, "Hf": 10.2, "O": 14.1}}, "ground_state": {"method": "r²SCAN", "program": "our DFT code", "energy_above_hull_meV_per_atom": 65, "magnetic_order": "none"}, "run_times": {"this_property": ["Our DFT code, r²SCAN single point with Bader charges (10 atoms, 320 k-points): 23 s on 4 vCPUs (Intel Xeon)."]}}